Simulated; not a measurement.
{"formula": "CaPd6Sn", "space_group": "P-6m2", "property": "Bader charges", "method": {"name": "r²SCAN, with Bader's analysis of the density", "program": "our DFT code", "known_error": "In our tests on over 100 crystals, our DFT code's and VASP's mean charges of an element differed by 0.01 e in the median, and by about 0.3 e at most, in perchlorates, where our DFT code's match a calculation with all the electrons."}, "notes": ["A Bader charge is not an oxidation state: in a salt it's usually smaller, and in an alloy it also counts how the atoms share the space.", "Our own script averages the atoms' charges, and gives any maximum of the density on a bond between two like atoms of a non-metal or metalloid to those atoms.", "Electrons between the atoms, as in an electride, count as an atom's unless the density has a maximum there.", "The values leave out spin–orbit coupling."], "structure": {"cell": {"a": 5.756, "c": 4.6}, "sites": [["Ca", "1a", 0, 0, 0], ["Pd", "3j", 0.4999, 0.5001, 0], ["Pd", "3k", 0.8282, 0.1718, 0.5], ["Sn", "1d", "1/3", "2/3", 0.5]], "relaxed_in": "r²SCAN", "starting_structure": "a calculated one from the Alexandria database"}, "values": {"mean_charges_e": {"Ca": 1.32, "Pd": -0.35, "Sn": 0.8}, "mean_basin_volumes_Å3": {"Ca": 11.2, "Pd": 17.4, "Sn": 16.3}}, "ground_state": {"method": "r²SCAN", "program": "our DFT code", "energy_above_hull_meV_per_atom": 36, "magnetic_order": "none"}, "run_times": {"this_property": ["Our DFT code, r²SCAN single point with Bader charges (8 atoms, 891 k-points): 24 s on 4 vCPUs (AMD EPYC)."]}}